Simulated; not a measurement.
{"formula": "HoNbO4", "space_group": "C2/c", "property": "orbital make-up of the electronic states", "method": {"name": "r²SCAN, with Löwdin's projections of the states", "program": "our DFT code", "known_error": "In our tests on 61 crystals, our DFT code and VASP agreed within 0.05 eV on a centre and 1 point on a share nine times in ten, but another choice of orbitals often changes a share by 10 to 60% of itself, and typically moves a centre by 0.1 eV, or by 0.3 for an early metal's d and 0.7 for a metal's p."}, "notes": ["Our DFT code projects the states on free atoms' orbitals, made orthogonal by Löwdin's method, and our own script averages over energy, so counts and shares are approximate.", "A shell's centre is the mean energy of the middle 80% of its filled states, over all its element's atoms, and its marks are the means around their 10% and 90% points. Its count includes its share of the bonds, so a formally empty shell has one too.", "What a shell has below the lowest energy that is counted, as in the 2s bands of N, O and F, is left out, so its count can be short.", "Energies are from the valence-band top, and states are counted down to −12 eV. A shell may have gaps between its marks, so its centre is a mean and needn't be a level. Weight in a distant band can pull a mark far out, and the centre too.", "The shares of the highest filled and the lowest empty state are means over any states that are degenerate with them. Those within 0.3 eV can differ, since a flatter band nearby can outweigh that state.", "The rest of the states lies in shells that aren't named, such as most elements' outer s, or in no orbital, as between the atoms. Most metals' empty p shells aren't projected on, so their neighbours' counts and shares take in part of that weight.", "The d shell of Ho is wide enough to take in part of the neighbours' states, so its weight in the filled states can be too high.", "The remaining notes are on the crystal's structure and ground state.", "Ho is calculated as trivalent, with its 4f electrons held in the core, so their moment and levels are left out. Its PAW file is pslibrary's, regenerated with an added f projector that was set by agreement with VASP.", "The gap in r²SCAN is usually too narrow, but the 4f levels that are left out, above all Pr's and Tb's, can really lie inside a wide gap, and make the real one narrower still."], "structure": {"cell": {"a": 7.057, "b": 10.915, "c": 5.078, "beta": 131.96}, "sites": [["Ho", "4e", 0, 0.1283, 0.25], ["Nb", "4e", 0, 0.6088, 0.25], ["O", "8f", 0.162, 0.2888, 0.662], ["O", "8f", 0.2484, 0.4677, 0.2034]], "relaxed_in": "r²SCAN", "starting_structure": "a calculated one from the Materials Project"}, "values": {"filled_shells": {"Ho 5d": {"electrons_per_atom": 1.1, "centre_eV": -2.94, "lower_mark_eV": -4.4, "upper_mark_eV": -1.1}, "Nb 4d": {"electrons_per_atom": 2.6, "centre_eV": -3.45, "lower_mark_eV": -4.5, "upper_mark_eV": -1.7}, "O 2p": {"electrons_per_atom": 4.8, "centre_eV": -2.15, "lower_mark_eV": -4.1, "upper_mark_eV": -0.5}}, "shares_within_0.3_eV_of_the_valence_band_top_percent": {"O 2p": 96, "Ho 5d": 1, "Nb 4d": 1, "the rest": 2}, "shares_within_0.3_eV_of_the_conduction_band_bottom_percent": {"Nb 4d": 70, "O 2p": 17, "Ho 5d": 8, "the rest": 4}, "shares_of_the_highest_filled_state_percent": {"O 2p": 98, "Ho 5d": 1, "the rest": 2}, "shares_of_the_lowest_empty_state_percent": {"Nb 4d": 73, "O 2p": 13, "Ho 5d": 12, "the rest": 2}}, "ground_state": {"method": "r²SCAN", "program": "our DFT code", "energy_above_hull_meV_per_atom": 0, "magnetic_order_without_4f_moments": "none"}, "run_times": {"this_property": ["Our DFT code, r²SCAN single point with density of states (12 atoms, 6×6×6 k-mesh, 12×12×12 k-mesh for the density of states): 25 s on 16 vCPUs (AMD EPYC)."]}}